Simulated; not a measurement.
{"formula": "C5H5Br2N", "space_group": "Pca2_1", "property": "Bader charges", "method": {"name": "r²SCAN+rVV10, with Bader's analysis of the density", "program": "our DFT code", "known_error": "In our tests on over 100 crystals, our DFT code's and VASP's mean charges of an element differed by 0.01 e in the median, and by about 0.3 e at most, in perchlorates, where our DFT code's match a calculation with all the electrons."}, "notes": ["Sites are numbered by element in the order of the structure's list, and are given only where an element's atoms differ by 0.05 e or more.", "A Bader charge is not an oxidation state: in a salt it's usually smaller, and in an alloy it also counts how the atoms share the space.", "Our own script averages the atoms' charges, and gives any maximum of the density on a bond between two like atoms of a non-metal or metalloid to those atoms.", "The remaining notes are on the crystal's structure and ground state.", "In a crystal of molecules, the gap in r²SCAN+rVV10 was typically 35 to 45% narrower than by G₀W₀ in our tests."], "values": {"mean_charges_e": {"C": 0.21, "H": 0.2, "N": -1.36, "Br": -0.34}, "charges_of_unlike_sites_e": {"C1": 0.48, "C2": 0.03, "C3": 0.46, "C4": -0.02, "C5": 0.06, "H1": 0.51, "H2": 0.14, "H3": 0.13, "H4": 0.11, "H5": 0.13, "Br1": -0.71, "Br2": 0.03}, "mean_basin_volumes_Å3": {"C": 10.4, "H": 5.3, "N": 12.7, "Br": 38.3}}, "structure": {"cell": {"a": 14.057, "b": 4.503, "c": 10.609}, "sites": [["C", "4a", 0.0689, 0.1369, 0], ["C", "4a", 0.1297, 0.9226, 0.0456], ["C", "4a", 0.1325, 0.0903, 0.7964], ["C", "4a", 0.194, 0.7927, 0.9626], ["C", "4a", 0.1965, 0.878, 0.8369], ["H", "4a", 0.019, 0.3653, 0.847], ["H", "4a", 0.0174, 0.254, 0.0571], ["H", "4a", 0.1256, 0.8604, 0.144], ["H", "4a", 0.2436, 0.6239, 0.9943], ["H", "4a", 0.2473, 0.7796, 0.7729], ["N", "4a", 0.0714, 0.2129, 0.8778], ["Br", "4a", 0.1006, 0.3593, 0.326], ["Br", "4a", 0.1256, 0.2163, 0.6275]], "relaxed_in": "r²SCAN+rVV10", "starting_structure": "a measured one from the Crystallography Open Database"}, "ground_state": {"method": "r²SCAN+rVV10", "program": "our DFT code", "energy_above_hull_meV_per_atom": 233, "magnetic_order": "none"}, "run_times": {"this_property": ["Our DFT code, r²SCAN+rVV10 single point with Bader charges (52 atoms, 60 k-points): 17 s on 16 vCPUs (AMD EPYC)."]}}